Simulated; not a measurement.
{"series": "Ru(acac)2(CO)2* → Ru(acac)2(CO)* + CO* (acac is acetylacetonate, C5H7O2) on RuAl(100)", "what_changes": "the layer that covers the face", "about": "These values are gathered from the members' own records, and the series may have further members that aren't given here. A pair of members is compared in the methods that have both. The methods disagree on it if two put it in opposite orders, each by more than any stated margin, and it's otherwise too close to tell if one is within that margin. Signs are counted likewise. A percentage is null where the mean size is within the margin. Agreement between methods doesn't show that they're right.", "quantities": [{"quantity": "the top above the free molecule, in eV", "methods_and_checks": ["Plane-wave PAW DFT. rev-vdW-DF2 made the structures and vibrations, from starts that learned potentials proposed, and r²SCAN+rVV10, optB88-vdW and RPBE are single points on those structures. optB88-vdW is close kin to rev-vdW-DF2, so their agreement shows little. RPBE has no dispersion, so it binds large fragments too weakly, to the slab and to each other. A star marks what is adsorbed. Energies are electronic, with no zero-point energy unless they say so. PET-MAD ran with D3 dispersion. A covered cell keeps its whole layer, and no barrier to getting through that is counted. Against 15 barriers of small molecules on Ru, Rh, Ir and NiAl, derived from measurements (three are those of functionals that match molecular beams, one of them RPBE), the mean absolute error was 0.41 eV (46% of the mean size) in rev-vdW-DF2, 0.50 (55%) in r²SCAN+rVV10, 0.35 (39%) in optB88-vdW and 0.16 (18%) in RPBE. On average rev-vdW-DF2 put the 7 from the gas 0.56 eV (77%) too low, the 5 splittings on the surface 0.29 eV (31%) too low and the 3 recombinations 0.28 eV (22%) too high. In rev-vdW-DF2, 29 differences between them of over 0.2 eV (0.87 on average) were 58% off, and 86% had the right sign. So rev-vdW-DF2 missed our pass mark (0.2 eV and 25%, with differences under 50% off and 85% right in sign). RPBE met it. Trends between faces are barely tested. No measured case had a halogen, a precursor or a large ligand, or was on Mo or a silicide. That check is of clean faces. Among spectators only two values were checked, water's binding among O on Ru and CO's barrier to burning among O on Rh (with 0.44 of a layer, against the measured 0.5), and the mean absolute error was 0.18 eV (20% of the mean size) in rev-vdW-DF2, 0.33 (37%) in r²SCAN+rVV10, 0.18 (21%) in optB88-vdW and 0.27 (30%) in RPBE. These are too few for a pass."], "members": [{"member": "none", "rev-vdW-DF2": -3.58, "r²SCAN+rVV10": -3.5, "optB88-vdW": -3.96, "RPBE": -1.02}, {"member": "CH3CH(CH2)CH3*, 3 in the cell, or 1.9 a nm² (CH3CH(CH2)CH3 is isobutyl, C4H9)", "rev-vdW-DF2": -3.48, "r²SCAN+rVV10": -3.57, "optB88-vdW": -3.92, "RPBE": 0.44}, {"member": "acac*, 3 in the cell, or 1.9 a nm² (acac is acetylacetonate, C5H7O2)", "note": "Its own record lists doubts.", "rev-vdW-DF2": -2.63, "r²SCAN+rVV10": -2.58, "optB88-vdW": -3.09, "RPBE": 1.11}, {"member": "CH3*, 4 in the cell, or 2.5 a nm²", "note": "Its own record lists doubts.", "rev-vdW-DF2": -3.56, "r²SCAN+rVV10": -3.41, "optB88-vdW": -3.99, "RPBE": -0.62}, {"member": "C2H5*, 7 in the cell, or 4.3 a nm²", "note": "Its own record lists doubts.", "rev-vdW-DF2": 0.58, "r²SCAN+rVV10": 0.6, "optB88-vdW": 0.22, "RPBE": 5.14}, {"member": "H*, 18 in the cell, or 11.2 a nm²", "note": "Its own record lists doubts.", "rev-vdW-DF2": -4.14, "r²SCAN+rVV10": -4.3, "optB88-vdW": -4.45, "RPBE": -1.15}, {"member": "Al*, 24 in the cell, or 14.9 a nm²", "note": "Its own record lists doubts.", "rev-vdW-DF2": -0.56, "r²SCAN+rVV10": -0.6, "optB88-vdW": -0.85, "RPBE": 1.38}, {"member": "Ru*, 36 in the cell, or 22.3 a nm²", "note": "Its own record lists doubts.", "rev-vdW-DF2": -3.95, "r²SCAN+rVV10": -4.35, "optB88-vdW": -3.94, "RPBE": -0.45}], "agreement": {"margin": 0.05, "all methods but RPBE": {"on_each_member's_sign": {"agree": 8, "disagree": 0}, "on_each_pair's_order": {"agree": 21, "disagree": 2, "too_close_to_tell": 5}}, "all methods": {"on_each_member's_sign": {"agree": 5, "disagree": 3}, "on_each_pair's_order": {"agree": 21, "disagree": 4, "too_close_to_tell": 3}}, "r²SCAN+rVV10 against rev-vdW-DF2": {"on_each_member's_sign": {"agree": 8, "disagree": 0}, "on_each_pair's_order": {"agree": 24, "disagree": 2, "too_close_to_tell": 2}, "mean_difference": -0.0487, "mean_absolute_difference_as_percent_of_the_mean_size": 4.4, "mean_absolute_difference_in_changes_between_members_as_percent_of_their_mean_size": 10.4}, "optB88-vdW against rev-vdW-DF2": {"on_each_member's_sign": {"agree": 8, "disagree": 0}, "on_each_pair's_order": {"agree": 23, "disagree": 0, "too_close_to_tell": 5}, "mean_difference": -0.333, "mean_absolute_difference_as_percent_of_the_mean_size": 11.9, "mean_absolute_difference_in_changes_between_members_as_percent_of_their_mean_size": 8.4}, "RPBE against rev-vdW-DF2": {"on_each_member's_sign": {"agree": 5, "disagree": 3}, "on_each_pair's_order": {"agree": 25, "disagree": 2, "too_close_to_tell": 1}, "mean_difference": 3.27, "mean_absolute_difference_as_percent_of_the_mean_size": 116.3, "mean_absolute_difference_in_changes_between_members_as_percent_of_their_mean_size": 53.0}}}]}